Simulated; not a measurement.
{"property": "hyperfine couplings of a paramagnetic defect, as ESR and ENDOR would see them", "host": "hexagonal La₂O₃", "formula": "La2O3", "defect": "Al on a site of La next to Al on a site of La", "symbol": "Al_La–Al_La", "charge": 1, "spin_S": "1/2", "method": "Every coupling is calculated by DFT, and not measured, in the plane-wave PAW program VASP 6.6.1 (a patched build), with the tensors as in Szász, Hornos, Marsman and Gali (Phys. Rev. B 88, 075202). Each is under its method's name: the screened hybrid HSE06; DD-PBE0, an unscreened hybrid with a share of 1/ε∞ = 0.225 of exact exchange (with ε∞ from r²SCAN in our DFT code); the meta-GGA r²SCAN; or the GGA PBEsol. With less exact exchange a trapped carrier tends to spread further. The cell has 120 sites, on r²SCAN's lattice from our DFT code, with the Γ point alone, a cutoff of 400 eV and the PAW files Al_GW, La_GW and O. The starting structure and the spin came from an earlier search over sites, shapes and spins, in r²SCAN and HSE06 in our DFT code. HSE06 relaxed it at that spin, aiming at forces under 0.05 eV/Å. Each method was then made self-consistent at that one structure and spin, from HSE06's orbitals. The contact term includes VASP's perturbative term for the core's polarisation at O, which VASP finds with a GGA's potential in every method. It leaves out the frozen core's polarisation at Al and La. No quadrupole coupling is given for La, as the field gradient there depends too much on the PAW file or on spin–orbit coupling. The calculation is scalar-relativistic, with no spin–orbit coupling, and so has no g shift and no orbital term. It has no vibrations either. Nuclear spins, moments and abundances are from EasySpin's table, after Stone (IAEA INDC(NDS)-0658 and 0650).", "lab_check": "For nuclei other than transition-metal guests' own, the method passed its check against 73 measured couplings of 45 centres: HSE06's median error in a coupling's size was 7%, with 65 within 30%. DD-PBE0's was 7%, r²SCAN's 10% and PBEsol's 19%. HSE06's median error in 16 measured quadrupole couplings' sizes was 8%, and 58 of 71 centres had the point group of their source's model. Signs weren't checked, and many of the measured values were read from abstracts or from others' tables. Another 8 measured centres have no finished calculation.", "known_error": "In tests in HSE06 on a few centres, the largest coupling of the atom with the most spin changed by up to 7% in a cell twice as large (5 centres, in SiC, AlN, Si₃N₄ and HfO₂), by up to 3% with a higher cutoff and finer grids (9 centres), and by under 1% when relaxed further (10). In the first two of those tests, weaker couplings changed by up to 11% and 6%. All of those were at the Γ point. For five more centres in smaller cells of InGaZnO₄, In₂O₃ and ZnO, three of them at a mean-value point, the higher cutoff and finer grids changed none by over 4%. In narrower gaps the spin reaches further, and the errors are larger: for Se⁺ in Si, in PBEsol, 512 sites on a mesh changed the nearest Si's coupling by about 20%, and a weaker one by over a factor of two. Each PAW file was tested on a few small radicals or free ions, against all-electron X2C in PySCF in the same functional, with the coupling's operator by our own code. Each isotope below has VASP's error in a for the worst test with s-like spin, and for the worst with pure p or d spin, whose a comes from polarisation alone, where there was such a test. Those errors are percentages of the all-electron HSE06 value, and a positive one lies on the side away from zero. With p or d spin, much of r²SCAN's and PBEsol's difference from HSE06 in a is this error in the core's treatment, so b and the atoms' spins compare the functionals more fairly. The field gradients weren't tested in that way. Quadrupole couplings of B, Zn, Ga, Ge and In may be somewhat off. Searching 61 defects again, with three times the random moves, found a lower state at 7 of their 183 stable charges (4%).", "definitions": "Couplings are for H = S·A·I, with the state's whole spin S, and include the sign of the isotope's magnetic moment. The isotropic part a is the contact term. The axial part b is half of the dipolar principal value of largest size, so an axial tensor has a + 2b along its axis and a − b across it. At g = 2, 28.0 MHz splits a line by 1 mT. Vzz is the electric field gradient's principal value of largest size, and η is |Vxx − Vyy|/|Vzz|. In the methods other than HSE06, b and Vzz are from the principal values whose axes lie nearest to HSE06's. An atom's spin is the net spin, in electrons, of all the space that is nearer to it than to any other atom, so a vacancy's is shared among its neighbours. The parts by angular momentum are those within its PAW sphere, which misses much of a diffuse orbital and can take in some of a neighbour's. Places are in Å from the defect's middle. They and the axes are in the Cartesian frame of the primitive cell below. A small v is a vacancy.", "notes": ["The quadrupole coupling of Al may be somewhat too small, through its PAW file."], "structure_in_HSE06": {"in_words": "One Al lies 0.86 Å from a 7-fold site of La, with 4 O at 1.77 to 1.86 Å and 1 Al at 2.65 Å. One Al lies 0.82 Å from a 7-fold site of La, with 4 O at 1.77 to 1.85 Å and 1 Al at 2.65 Å. Those two atoms are 2.65 Å apart.", "atoms_as_element_x_y_z_spin": ["Al 0.97 -0.55 0.72 0.00", "Al -0.96 0.55 -0.72 0.00", "O 2.50 0.31 0.83 0.00", "O 0.99 -2.31 0.86 0.00", "O -2.51 -0.29 -0.88 0.03", "O -1.02 2.31 -0.88 0.03", "O 0.57 -0.33 -1.09 0.00", "O -0.58 0.33 1.08 0.00", "La 2.90 0.62 -1.66 0.00", "La 0.92 -2.80 -1.67 0.00", "La -0.88 2.79 1.69 0.00", "La -2.89 -0.64 1.69 0.00", "O -3.00 1.73 -3.10 0.89", "O 1.04 2.10 3.12 0.00", "O -1.05 -2.10 -3.14 0.00", "O 3.32 -1.83 3.14 0.00", "O -1.30 -1.90 3.20 0.00", "O 1.28 1.92 -3.21 0.00"]}, "spin_on_all_atoms_by_element": {"HSE06": {"Al": 0.0, "La": -0.01, "O": 1.01}, "DD-PBE0": {"Al": 0.0, "La": -0.01, "O": 1.01}, "r²SCAN": {"Al": 0.0, "La": -0.01, "O": 1.02}, "PBEsol": {"Al": 0.0, "La": -0.01, "O": 1.01}}, "isotopes": {"²⁷Al": {"I": "5/2", "γ/2π_MHz/T": 11.103, "Q_barn": 0.1466, "natural_abundance_percent": 100.0, "tests_on_radicals": {"with s-like spin": {"all_electron_a_in_HSE06_MHz": 640, "VASP's_error_percent": {"HSE06": -1, "r²SCAN": -5, "PBEsol": 0}}, "with pure p spin": {"all_electron_a_in_HSE06_MHz": -118, "VASP's_error_percent": {"HSE06": 4, "r²SCAN": 11, "PBEsol": -4}}, "VASP's_error_in_b_in_HSE06_percent": 0}}, "¹⁷O": {"I": "5/2", "γ/2π_MHz/T": -5.774, "Q_barn": -0.0256, "natural_abundance_percent": 0.038, "tests_on_radicals": {"with s-like spin": {"all_electron_a_in_HSE06_MHz": -275, "VASP's_error_percent": {"HSE06": 3, "r²SCAN": 15, "PBEsol": 6}}, "with pure p spin": {"all_electron_a_in_HSE06_MHz": -58.8, "VASP's_error_percent": {"HSE06": 5, "r²SCAN": 69, "PBEsol": 19}}, "VASP's_error_in_b_in_HSE06_percent": 2}}, "¹³⁹La": {"I": "7/2", "γ/2π_MHz/T": 6.061, "Q_barn": 0.2, "natural_abundance_percent": 99.91, "tests_on_radicals": {"with pure d spin": "none", "with s-like spin": {"all_electron_a_in_HSE06_MHz": 2920, "VASP's_error_percent": {"HSE06": -8, "r²SCAN": -11, "PBEsol": -17}}, "VASP's_error_in_b_in_HSE06_percent": -2}}}, "about_the_shells": "No symmetry was imposed on the runs. The approximate point group has those of the crystal's operations that keep the nearby atoms within 0.07 Å (0.2 Å in a flexible network, if its bonds match), and the main spins and their couplings within 15%, in HSE06 or on a mesh if one was run. Spins and tensors are averaged over it, since the supercell and its k-point often have less symmetry than the defect. Where they split like nuclei by more than that, the group found is too low. A shell is the nuclei of one element that lie about as far from the defect's middle and whose principal values match within about 5% of the largest, by symmetry or by chance. Its values are their mean, and its place, neighbours and axis are those of one of them. Only the defect's own atoms, those with the most spin and the most strongly coupled are given, and none that lies nearly as close to the defect's image in the next cell. The values are for one frozen structure, whose spin can be gathered on fewer atoms than ESR finds. A real centre that hops or tunnels between like distortions shows their average, and one on another of the host's sites may differ.", "approximate_point_group": "C1", "shells": [{"nucleus": "²⁷Al", "count": 1, "role": "the defect's own", "place_Å": "-0.97 0.55 -0.72", "from_the_nearest_atom_with_the_most_spin_Å": 3.35, "neighbours": "4 O at 1.77 to 1.85 Å and 1 Al at 2.65 Å", "spin_on_each_atom": {"HSE06": -0.003, "DD-PBE0": -0.003, "r²SCAN": -0.003, "PBEsol": -0.002}, "spin_in_its_sphere_in_HSE06": {"p": -0.001}, "isotropic_a_MHz": {"HSE06": -1.76, "DD-PBE0": -1.72, "r²SCAN": -2.07, "PBEsol": -1.97}, "axial_b_MHz": {"HSE06": 0.49, "DD-PBE0": 0.5, "r²SCAN": 0.5, "PBEsol": 0.41}, "principal_values_in_HSE06_MHz": [-2.37, -2.15, -0.78], "axis_of_b_in_HSE06": "0.69 -0.40 0.61", "quadrupole_coupling_eQVzz/h_MHz": {"HSE06": 11.6, "DD-PBE0": 11.6, "r²SCAN": 11.1, "PBEsol": 11.3}, "η_in_HSE06": 0.18}, {"nucleus": "²⁷Al", "count": 1, "role": "the defect's own", "place_Å": "0.97 -0.55 0.72", "from_the_nearest_atom_with_the_most_spin_Å": 5.96, "neighbours": "4 O at 1.77 to 1.86 Å and 1 Al at 2.65 Å", "spin_on_each_atom": {"HSE06": 0.0, "DD-PBE0": 0.0, "r²SCAN": 0.0, "PBEsol": 0.0}, "isotropic_a_MHz": {"HSE06": -0.03, "DD-PBE0": -0.04, "r²SCAN": -0.1, "PBEsol": -0.13}, "axial_b_MHz": {"HSE06": 0.09, "DD-PBE0": 0.09, "r²SCAN": 0.09, "PBEsol": 0.09}, "principal_values_in_HSE06_MHz": [0.15, -0.14, -0.12], "axis_of_b_in_HSE06": "0.71 -0.40 0.58", "quadrupole_coupling_eQVzz/h_MHz": {"HSE06": 12.2, "DD-PBE0": 12.1, "r²SCAN": 11.6, "PBEsol": 11.6}, "η_in_HSE06": 0.26}, {"nucleus": "¹⁷O", "count": 1, "role": "the one with the most spin in HSE06", "place_Å": "-3.00 1.73 -3.10", "neighbours": "5 La at 2.74 to 2.81 Å and 6 O at 2.96 to 3.14 Å", "spin_on_each_atom": {"HSE06": 0.895, "DD-PBE0": 0.886, "r²SCAN": 0.813, "PBEsol": 0.611}, "spin_in_its_sphere_in_HSE06": {"s": 0.012, "p": 0.697}, "isotropic_a_MHz": {"HSE06": -39.8, "DD-PBE0": -38.5, "r²SCAN": -88.5, "PBEsol": -21.0}, "core's_part_of_a_in_HSE06_MHz": 109, "axial_b_MHz": {"HSE06": -126, "DD-PBE0": -126, "r²SCAN": -117, "PBEsol": -85.2}, "principal_values_in_HSE06_MHz": [-293, 87.0, 86.4], "axis_of_b_in_HSE06": "0.52 -0.33 0.79", "quadrupole_coupling_eQVzz/h_MHz": {"HSE06": -16.0, "DD-PBE0": -15.9, "r²SCAN": -14.5, "PBEsol": -10.2}, "η_in_HSE06": 0.01}, {"nucleus": "¹³⁹La", "count": 1, "place_Å": "-5.02 2.86 -4.58", "from_the_nearest_atom_with_the_most_spin_Å": 2.75, "neighbours": "7 O at 2.31 to 2.75 Å", "spin_on_each_atom": {"HSE06": 0.009, "DD-PBE0": 0.009, "r²SCAN": 0.008, "PBEsol": 0.007}, "spin_in_its_sphere_in_HSE06": {"s": 0.001, "p": 0.008, "d": -0.002, "f": 0.002}, "isotropic_a_MHz": {"HSE06": -8.98, "DD-PBE0": -11.6, "r²SCAN": -7.78, "PBEsol": -25.4}, "axial_b_MHz": {"HSE06": 20.3, "DD-PBE0": 20.3, "r²SCAN": 21.4, "PBEsol": 16.8}, "principal_values_in_HSE06_MHz": [31.5, -29.3, -29.2], "axis_of_b_in_HSE06": "0.72 -0.42 0.56"}, {"nucleus": "¹³⁹La", "count": 2, "place_Å": "-4.84 0.51 -1.47", "from_the_nearest_atom_with_the_most_spin_Å": 2.75, "neighbours": "7 O at 2.35 to 2.88 Å", "spin_on_each_atom": {"HSE06": -0.004, "DD-PBE0": -0.004, "r²SCAN": -0.005, "PBEsol": -0.005}, "spin_in_its_sphere_in_HSE06": {"d": -0.002}, "isotropic_a_MHz": {"HSE06": -14.6, "DD-PBE0": -14.5, "r²SCAN": -16.6, "PBEsol": -13.2}, "axial_b_MHz": {"HSE06": -1.02, "DD-PBE0": -0.98, "r²SCAN": -0.98, "PBEsol": -0.51}, "principal_values_in_HSE06_MHz": [-16.6, -14.3, -12.8], "axis_of_b_in_HSE06": "-0.10 -0.24 0.97"}, {"nucleus": "¹⁷O", "count": 2, "place_Å": "-2.51 -0.29 -0.88", "from_the_nearest_atom_with_the_most_spin_Å": 3.04, "neighbours": "1 Al at 1.77 Å and 3 La at 2.53 to 2.66 Å", "spin_on_each_atom": {"HSE06": 0.027, "DD-PBE0": 0.028, "r²SCAN": 0.04, "PBEsol": 0.052}, "spin_in_its_sphere_in_HSE06": {"s": 0.001, "p": 0.025}, "isotropic_a_MHz": {"HSE06": -3.44, "DD-PBE0": -3.28, "r²SCAN": -5.42, "PBEsol": -2.27}, "core's_part_of_a_in_HSE06_MHz": 4.09, "axial_b_MHz": {"HSE06": -5.01, "DD-PBE0": -5.27, "r²SCAN": -6.96, "PBEsol": -8.11}, "principal_values_in_HSE06_MHz": [-13.5, 1.68, 1.47], "axis_of_b_in_HSE06": "0.08 -0.60 0.79", "quadrupole_coupling_eQVzz/h_MHz": {"HSE06": -1.32, "DD-PBE0": -1.3, "r²SCAN": -1.13, "PBEsol": -0.99}, "η_in_HSE06": 0.55}, {"nucleus": "¹³⁹La", "count": 2, "place_Å": "-0.86 2.82 -4.55", "from_the_nearest_atom_with_the_most_spin_Å": 2.81, "neighbours": "7 O at 2.35 to 2.81 Å", "spin_on_each_atom": {"HSE06": -0.005, "DD-PBE0": -0.005, "r²SCAN": -0.005, "PBEsol": -0.005}, "spin_in_its_sphere_in_HSE06": {"p": -0.001, "d": -0.002}, "isotropic_a_MHz": {"HSE06": -11.1, "DD-PBE0": -10.8, "r²SCAN": -12.2, "PBEsol": -7.88}, "axial_b_MHz": {"HSE06": -1.06, "DD-PBE0": -1.05, "r²SCAN": -1.19, "PBEsol": -0.65}, "principal_values_in_HSE06_MHz": [-13.3, -10.7, -9.51], "axis_of_b_in_HSE06": "0.73 0.36 -0.58"}, {"nucleus": "¹⁷O", "count": 1, "place_Å": "-2.95 3.88 -5.12", "from_the_nearest_atom_with_the_most_spin_Å": 2.96, "neighbours": "4 La at 2.37 to 2.48 Å", "spin_on_each_atom": {"HSE06": 0.022, "DD-PBE0": 0.024, "r²SCAN": 0.035, "PBEsol": 0.059}, "spin_in_its_sphere_in_HSE06": {"s": 0.001, "p": 0.021}, "isotropic_a_MHz": {"HSE06": -3.06, "DD-PBE0": -2.98, "r²SCAN": -5.07, "PBEsol": -2.76}, "core's_part_of_a_in_HSE06_MHz": 3.44, "axial_b_MHz": {"HSE06": -4.23, "DD-PBE0": -4.5, "r²SCAN": -6.11, "PBEsol": -9.14}, "principal_values_in_HSE06_MHz": [-11.5, 1.2, 1.14], "axis_of_b_in_HSE06": "-0.16 0.71 -0.69", "quadrupole_coupling_eQVzz/h_MHz": {"HSE06": -0.65, "DD-PBE0": -0.68, "r²SCAN": -0.83, "PBEsol": -1.22}, "η_in_HSE06": 0.3}], "agreement_between_methods": {"about": "Each is against HSE06. The overlap is 1 − Σ|s − s′|/Σ(|s| + |s′|) over all atoms, and is 1 where their spins are the same. The counts and the mean are over the shells above that have a principal value of 5 MHz or more in HSE06, and the mean is of the changes' sizes, in the principal value whose axis lies nearest to that of HSE06's largest. DD-PBE0 has nearly HSE06's share of exact exchange in this host, so their agreement is little test.", "DD-PBE0": {"overlap_of_the_atoms'_spins": 0.99, "shells_with_the_same_sign_of_a": "6 of 6", "same_strongest_shell": true, "mean_change_in_the_largest_principal_value_percent": 3}, "r²SCAN": {"overlap_of_the_atoms'_spins": 0.92, "shells_with_the_same_sign_of_a": "6 of 6", "same_strongest_shell": true, "mean_change_in_the_largest_principal_value_percent": 23}, "PBEsol": {"overlap_of_the_atoms'_spins": 0.72, "shells_with_the_same_sign_of_a": "6 of 6", "same_strongest_shell": true, "mean_change_in_the_largest_principal_value_percent": 46}}, "host_crystal": {"space_group": "P-3m1", "primitive_cell_Å": ["3.9352 0.0000 0.0000", "-1.9676 3.4080 0.0000", "0.0000 0.0000 6.1270"], "supercell_matrix": [[2, 4, 0], [2, -2, 0], [-1, -2, -2]], "nearest_image_Å": 13.6}, "run_times": ["a rough start in PBEsol or PBEsol+U, an HSE06 relaxation, and the couplings in HSE06 and then in the three other methods, in VASP (120 atoms): 11,312 s on 16 vCPUs (AMD EPYC)."]}